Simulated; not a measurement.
{"formula": "Cs3Pr2ErTe6", "space_group": "C2/m", "property": "band gap", "method": {"name": "HSE06, without phonons or spin–orbit coupling, but for the values that name the coupling", "program": "our DFT code", "known_error": "In our tests on six semiconductors with 4f electrons in the core, HSE06's gap was narrower than the measured one, mostly an edge of absorption, by 0.35 eV on average and by up to 0.6."}, "notes": ["HSE06's band edges were sought on its k-mesh, at points where the ground state's bands lie at or near their edges, and where its own levels pointed to a narrower gap. So a place that symmetry doesn't fix is usually taken from those bands, and is only rough.", "Real 4f levels can lie within the gap, and absorb light below it.", "Coordinates of k are in the reciprocal axes of the conventional cell.", "The remaining notes are on the crystal's structure and ground state.", "Pr and Er are calculated as trivalent, with their 4f electrons held in the core, so those moments and levels are left out. Their PAW files are pslibrary's, regenerated with an added f projector that was set by agreement with VASP.", "The ground state's values with spin–orbit coupling are our DFT code's without it, plus the changes that VASP finds in r²SCAN, since our DFT code can't add it with our PAW files that hold 4f electrons in the core."], "caution": "The crystal's structure or ground state is in some doubt; see the notes after the results.", "structure": {"cell": {"a": 7.954, "b": 13.776, "c": 9.26, "beta": 106.65}, "sites": [["Cs", "2a", 0, 0, 0], ["Cs", "4g", 0, 0.329, 0], ["Pr", "4h", 0, 0.1662, 0.5], ["Er", "2d", 0, 0.5, 0.5], ["Te", "4i", 0.244, 0, 0.6968], ["Te", "8j", 0.2257, 0.3391, 0.6947]], "relaxed_in": "r²SCAN+rVV10", "starting_structure": "a calculated one from the Alexandria database"}, "values": {"band_gap_eV": 1.89, "gap_type": "indirect", "valence_top_at": "Γ", "conduction_bottom_at": "zone-boundary point k = (0, 1, 0)", "least_direct_gap_eV": 2.44, "least_direct_gap_at": "near k = (0.5, 0.33, −0.46)", "band_gap_with_spin_orbit_eV": 1.6, "least_direct_gap_with_spin_orbit_eV": 2.32}, "ground_state": {"method": "r²SCAN+rVV10", "program": "our DFT code", "energy_above_hull_meV_per_atom": 5, "band_gap_eV": 1.52, "band_gap_with_spin_orbit_eV": 1.23, "magnetic_order_without_4f_moments": "none"}, "notes_on_the_results": {"notes": ["The gap with spin–orbit coupling is HSE06's, less the 0.29 eV that the coupling takes from the gap in VASP's r²SCAN on this structure. That is only an estimate, and may be too wide, since VASP's band edges weren't searched for. The least direct gap with it is estimated in the same way. The coupling can't be added in our DFT code, since our PAW files with 4f electrons in the core are only scalar-relativistic.", "The remaining notes are on the crystal's structure and ground state.", "The ground state's band edges weren't searched for again with spin–orbit coupling, so its gap with that may be too wide."]}, "run_times": {"this_property": ["Our DFT code, HSE06 single point with band energies (12 atoms, 3×3×3 k-mesh, bands at 8 k-points): 10 min on 16 vCPUs (Intel Xeon)."]}}